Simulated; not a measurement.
{"formula": "Ca2ScMoO6", "space_group": "C2/m", "property": "band gap and magnetic moments under pressure", "method": {"name": "r²SCAN+U (U = 2.7 eV on Mo), from cells of slightly less and more volume with the shape and atoms relaxed, at 0 K", "program": "dft", "known_error": "In our tests of r²SCAN on nine mostly stiff crystals without moments, the gap's dE/d ln V was on average 1.0 eV from the measured one and its dE/dP 7 meV per GPa, though a soft crystal's error per GPa can be many times that, and those tests say nothing of a magnet's slopes."}, "notes": ["The remaining notes are on the crystal's structure and ground state.", "The gap in r²SCAN+U may be too narrow, but a U on Mo or W can also open a gap in a crystal that is really a metal.", "r²SCAN+U can choose the wrong magnetic order, or give one to a crystal that really has none.", "A U can give moments to a compound with one d electron that really has none, as it does the metal SrVO₃, and VO₂, whose ions really pair."], "values": {"gap_slope_with_pressure_meV_per_GPa": -6.6, "gap_slope_with_log_volume_eV": 1.09, "least_direct_gap_slope_with_log_volume_eV": 1.01, "log_moment_slope_with_log_volume": 0.36, "hydrostatic_bulk_modulus_GPa": 164}, "structure": {"cell": {"a": 9.55, "b": 5.625, "c": 5.583, "beta": 125.79}, "sites": [["Ca", "4i", 0.2492, 0, 0.7741], ["Sc", "2a", 0, 0, 0], ["Mo", "2d", 0, 0.5, 0.5], ["O", "4i", 0.2648, 0, 0.3682], ["O", "8j", 0.0588, 0.2539, 0.8043]], "relaxed_in": "r²SCAN+U (U = 2.7 eV on Mo)", "starting_structure": "a calculated one from the Alexandria database"}, "ground_state": {"method": "r²SCAN+U", "program": "dft", "energy_above_hull_meV_per_atom": 14, "band_gap_eV": 1.13, "magnetic_order": "antiferromagnetic"}, "notes_on_the_results": {"notes": ["With 2% less and more volume (steps of 0.02 in ln V), and the shape and atoms relaxed, in the same magnetic order, the pressure changes by +3.44 and −3.14 GPa, which is a bulk modulus of 164 GPa. Each 1% of volume changes a by 0.34%, b by 0.38% and c by 0.25%, and the angles too.", "The r²SCAN+U gap changes by −22 meV when squeezed and by +22 meV when stretched, so dE/d ln V is 1.09 eV and dE/dP is −6.6 meV per GPa.", "The least direct gap changes by −20 meV when squeezed and by +21 meV when stretched, so its dE/d ln V is 1.01 eV and its dE/dP is −6.2 meV per GPa.", "The integral of the spin density's size, which is 0.12 μB per atom, changes by −0.71% when squeezed and by +0.74% when stretched, so d ln m/d ln V is 0.36."]}, "run_times": {"this_property": ["r²SCAN+U relaxation in a fixed cell, 9 runs (20 atoms, 150 k-points, spin-polarised): from 47 s (2 steps) to 1.8 min (6 steps) on 16 vCPUs, summing to 12 min.", "r²SCAN+U single point with band energies, 3 runs (20 atoms, 150 k-points, spin-polarised): from 30 s (bands at 95 k-points) to 32 s (bands at 67 k-points) on 16 vCPUs (AMD EPYC), summing to 93 s.", "Together these used 3.7 vCPU-hours."]}}